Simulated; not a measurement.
{"formula": "KMoO2(AsO4)", "space_group": "Pnma", "property": "effective masses", "method": {"name": "r²SCAN without spin–orbit coupling or phonons, as the bare bands' conductivity masses, averaged over each edge's carriers at 300 K", "program": "The DFT code and BoltzTraP2 26.3.1"}, "notes": ["A carrier's mass is the harmonic mean over directions.", "The distance to the next band is the least at one k-point, among the states within 0.1 eV of the edge.", "Coordinates of k are in the reciprocal axes of the conventional cell.", "The remaining notes are on the crystal's structure and ground state.", "In a wide-gap oxide of Ti, V, Nb, Ta, Mo or W, the gap in r²SCAN is typically 0 to 15% below the measured edge of absorption, by our tests."], "caution": "Some of these results are doubtful; see the notes after them.", "values": {"electron_mass_mₑ": 3.0, "electron_masses_by_direction_mₑ": {"along b": 1.4, "along a": 6.2, "along c": 7.2}, "electron_density_of_states_mass_mₑ": 6.0, "effective_density_of_conduction_states_at_300_K_per_cm3": 3.7e+20, "conduction_bottom_at": "zone-boundary point k = (0, 0.5, 0.5)", "distance_to_the_next_conduction_band_eV": 0.0, "hole_mass_mₑ": 5.2, "hole_masses_by_direction_mₑ": {"along b": 3.1, "along a": 6.5, "along c": 9.3}, "hole_density_of_states_mass_mₑ": 7.4, "effective_density_of_valence_states_at_300_K_per_cm3": 5e+20, "valence_top_at": "near k = (0, 0, 0.32)", "distance_to_the_next_valence_band_eV": 0.0}, "structure": {"cell": {"a": 10.782, "b": 6.646, "c": 6.959}, "sites": [["K", "4a", 0, 0, 0], ["Mo", "4c", 0.1602, 0.25, 0.4542], ["As", "4c", 0.3459, 0.25, 0.0418], ["O", "4c", 0.0901, 0.25, 0.6749], ["O", "4c", 0.2062, 0.25, 0.1499], ["O", "4c", 0.3126, 0.25, 0.5161], ["O", "4c", 0.4715, 0.25, 0.1847], ["O", "8d", 0.1488, 0.5432, 0.3972]], "relaxed_in": "r²SCAN", "starting_structure": "a measured one from the Crystallography Open Database"}, "ground_state": {"method": "r²SCAN", "program": "dft", "energy_above_hull_meV_per_atom": 0, "magnetic_order": "none"}, "notes_on_the_results": {"notes": ["Two bands meet at the conduction bottom, to within 5 meV."], "on_the_method": {"known_error": "We have no test on bands as narrow as its electrons' and holes', whose masses depend strongly on the functional, and whose real carriers often hop as small polarons."}}, "run_times": {"this_property": ["r²SCAN single point with band energies, 6 runs (36 atoms, 24 k-points): from 15 s (bands at 30 k-points) to 60 s (bands at 320 k-points) on 16 vCPUs (AMD EPYC), summing to 3.8 min.", "r²SCAN single point with band energies (36 atoms, 24 k-points, bands at 2 k-points): 20 s on 4 vCPUs (AMD EPYC).", "BoltzTraP2, band interpolation and Boltzmann transport (36 atoms, 14 bands, 450 irreducible k-points): 12 s on 4 vCPUs (AMD EPYC).", "Together these used 62 vCPU-minutes."]}}